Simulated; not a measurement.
{"formula": "CaPdAlSi2", "space_group": "I-4m2", "property": "Bader charges", "method": {"name": "r²SCAN, with Bader's analysis of the density", "program": "our DFT code", "known_error": "In our tests on over 100 crystals, our DFT code's and VASP's mean charges of an element differed by 0.01 e in the median, and by about 0.3 e at most, in perchlorates, where our DFT code's match a calculation with all the electrons."}, "notes": ["A Bader charge is not an oxidation state: in a salt it's usually smaller, and in an alloy it also counts how the atoms share the space.", "Our own script averages the atoms' charges, and gives any maximum of the density on a bond between two like atoms of a non-metal or metalloid to those atoms.", "Electrons between the atoms, as in an electride, count as an atom's unless the density has a maximum there."], "structure": {"cell": {"a": 4.085, "c": 10.517}, "sites": [["Ca", "2a", 0, 0, 0], ["Pd", "2c", 0, 0.5, 0.25], ["Al", "2d", 0, 0.5, 0.75], ["Si", "4e", 0, 0, 0.3882]], "relaxed_in": "r²SCAN", "starting_structure": "a calculated one from the Alexandria database"}, "values": {"mean_charges_e": {"Ca": 1.37, "Pd": -0.98, "Al": 1.87, "Si": -1.13}, "mean_basin_volumes_Å3": {"Ca": 13.2, "Pd": 21.5, "Al": 7.3, "Si": 22.9}}, "ground_state": {"method": "r²SCAN", "program": "our DFT code", "energy_above_hull_meV_per_atom": 0, "magnetic_order": "none"}, "run_times": {"this_property": ["Our DFT code, r²SCAN single point with Bader charges (5 atoms, 972 k-points): 13 s on 4 vCPUs (AMD EPYC)."]}}